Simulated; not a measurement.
{"formula": "CaReN3", "space_group": "C2/c", "property": "relaxed structure and formation energy", "method": {"name": "r²SCAN", "program": "our DFT code", "known_error": "On compounds other than oxides and halides in our tests, it missed measured formation enthalpies by 0.06 eV per atom and volumes by 1.6% on average. Its competing phases and elements may have used any of our builds. Put on one zero, their energies agreed within 0.13 meV per atom in nine of ten, but about one magnetic run in fifty ended in another state."}, "notes": ["A learned potential took the relaxation's first steps, and DFT finished it. No distortion of lower symmetry was looked for, except any that an order of spins or orbitals brings, so the crystal may be unstable against one.", "The values with spin–orbit coupling rest on a further run, with no atom moved. All the others leave it out. In our tests on six compounds, our DFT code and VASP differed by 0.01 eV per atom on average in the coupling's effect on the formation energy.", "The hull is built from a list of measured and predicted phases of these elements, in the same method. Most of those were relaxed by a learned potential and then loosely by DFT, which in a few left the potential's cell as it was.", "In our tests the cohesive energies of 22 transition metals missed by 0.4 eV per atom on average, and a compound carries its elements' errors in proportion.", "A label such as Ca1 counts that element's sites, in the structure's order.", "The formation energy is relative to fcc Ca, hcp Re and N₂ molecules.", "The relaxed crystal is itself among the listed phases, one from the Materials Project.", "The gap in r²SCAN is typically 20 to 30% too narrow, by our tests."], "structure": {"cell": {"a": 10.902, "b": 9.774, "c": 6.191, "beta": 110.21}, "sites": [["Ca", "4e", 0, 0.0865, 0.25], ["Ca", "4e", 0, 0.6994, 0.25], ["Re", "8f", 0.2095, 0.4109, 0.2347], ["N", "8f", 0.1193, 0.1087, 0.6608], ["N", "8f", 0.1358, 0.2524, 0.1654], ["N", "8f", 0.1494, 0.4958, 0.4544]], "relaxed_in": "r²SCAN", "before_relaxation": {"source": "a calculated one from the Materials Project", "space_group": "C2/c", "cell": {"a": 10.94, "b": 9.799, "c": 6.214, "beta": 110.23}, "sites": [["Ca", "4e", 0, 0.0866, 0.25], ["Ca", "4e", 0, 0.699, 0.25], ["Re", "8f", 0.2096, 0.411, 0.2346], ["N", "8f", 0.1188, 0.1085, 0.6605], ["N", "8f", 0.1363, 0.2516, 0.165], ["N", "8f", 0.1487, 0.4955, 0.4541]]}}, "values": {"formation_energy_eV_per_atom": -0.699, "energy_above_hull_meV_per_atom": 0, "cohesive_energy_eV_per_atom": 5.5, "band_gap_eV": 2.24, "gap_is_direct": false, "least_direct_gap_eV": 2.31, "density_g_per_cm3": 5.76, "volume_Å3_per_atom": 15.48, "magnetic_order": "none", "formation_energy_with_spin_orbit_eV_per_atom": -0.683, "band_gap_with_spin_orbit_eV": 2.19, "least_direct_gap_with_spin_orbit_eV": 2.27, "dimensions_of_bonding": 3, "is_polar": false, "nearest_neighbours_Å": {"Re–N": 1.73, "Ca–N": 2.37}, "neighbours": {"Ca1": "6 N (2 at 2.37, 2 at 2.43 and 2 at 2.48 Å) [CaN₆ octahedron, angles 79 to 100°]", "Ca2": "6 N (2 at 2.45, 2 at 2.53 and 2 at 2.61 Å)", "Re": "4 N at 1.73 to 1.89 Å [ReN₄ tetrahedron, angles 103 to 112°]", "N1": "1 Re at 1.76 Å and 3 Ca (1 at 2.43, 1 at 2.45 and 1 at 2.48 Å)", "N2": "1 Re at 1.73 Å and 2 Ca at 2.37 and 2.53 Å", "N3": "2 Re at 1.87 and 1.89 Å (142° apart) and 1 Ca at 2.61 Å"}, "shortest_distances_of_other_pairs_Å": {"Ca–Re": 3.26, "Ca–Ca": 3.53, "Re–Re": 3.55}, "lowest_mixture_of_other_formulas": [{"formula": "CaReN2", "space_group": "P4/mmm", "share_of_atoms": 0.8, "formation_energy_eV_per_atom": -0.809, "structure_is_from": "Alexandria"}, {"formula": "N2", "space_group": "Pa-3", "share_of_atoms": 0.2, "formation_energy_eV_per_atom": -0.016, "structure_is_from": "the Materials Project"}], "energy_above_that_mixture_meV_per_atom": -49}, "notes_on_the_results": {"notes": ["Through its 6 N, Ca1 shares edges with 5 Ca, and corners with 6 Re. Through its 6 N, Ca2 shares edges with 3 Ca and 2 Re, and corners with 4 Re. Through its 4 N, Re shares an edge with 1 Ca, and corners with 5 Ca and 2 Re (Re–N–Re 142°).", "Learned potentials relaxed some other structures of this formula and put them higher, and DFT didn't calculate them. The nearest is in space group C2/m, and is estimated to lie about 140 meV per atom higher.", "No moments survive from a start with parallel spins.", "The band gap is indirect, from Γ to the zone-boundary point k = (1, 0, 0). The least direct gap lies at a point near k = (0.17, 0, −0.29). Here k is in the reciprocal axes of the conventional cell."]}, "run_times": {"relaxation_and_ground_state": ["Our DFT code, r²SCAN single point, 3 runs (20 atoms): from 8 s (24 k-points) to 43 s (36 k-points, spin-polarised) on 4 vCPUs (Intel Xeon), summing to 66 s.", "Our DFT code, r²SCAN relaxation (20 atoms, 36 k-points, 7 steps): 43 s on 4 vCPUs (Intel Xeon Platinum 8375C).", "Our DFT code, r²SCAN single point with band energies (20 atoms, 36 k-points, bands at 88 k-points): 12 s on 16 vCPUs (AMD EPYC).", "Our DFT code, r²SCAN single point with band energies (20 atoms, 36 k-points, bands at 31 k-points): 27 s on 4 vCPUs (Intel Xeon Platinum 8488C).", "Our DFT code, r²SCAN+SOC single point with band energies (20 atoms, 24 k-points, bands at 13 k-points): 23 s on 4 vCPUs (AMD EPYC 9R45).", "Together these used 14 vCPU-minutes."]}}